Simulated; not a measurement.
{"molecule": "HfEt(NMe2)", "what": "How (dimethylamido)(ethyl)hafnium ionises, takes up an electron and breaks into ions, in the gas", "formula": "C4H11HfN", "ligands": {"Et": "ethyl", "NMe2": "dimethylamido"}, "about": "Each species is calculated as one molecule in vacuum, in its lowest form found. Molecules are chosen to fill series, and some have never been made.", "series": ["The ions of MEt(NMe2), in the gas", "The ions of Hf(NMe2)X, in the gas", "The ions of HfEt(NMe2)ₙ, in the gas", "Ions by the loss of Et from MEt(NMe2), in the gas", "Ions by the loss of X from Hf(NMe2)X, in the gas", "Ions by the loss of Et from HfEt(NMe2)ₙ, in the gas", "Ions by the loss of NMe2 from MEt(NMe2), in the gas", "Ions by the loss of NMe2 from Hf(NMe2)X, in the gas", "Ions by the loss of NMe2 from HfEt(NMe2)ₙ, in the gas"], "method": {"program": "PySCF 2.15.1, with density fitting. Our own code converges most of its orbitals, by direct minimisation, moves the atoms, and does some of its sums in a faster order.", "structures": "Relaxed in ωB97X-D3(BJ) and def2-TZVP (def2-SVP on C and H past 12 atoms), with core potentials beyond Kr, and with diffuse s and p functions for an anion. Differences of its forces gave the harmonic vibrations. Hirshfeld's charges and spins rest on spherical, spin-restricted Hartree–Fock atoms in their ground configurations, with fractional fillings.", "search": "A neutral's shapes, conformers and spins were searched with the learned potential OrbMol-v2, and then with DFT. Each ion was relaxed in its likely spins, first in def2-SVP, from the neutral's structure, from forms that the potential proposed and, with up to 8 atoms, from stretched and bent ones. NMe2⁺ also started with a hydrogen moved on to the radical's N, O or S. An ion is given in the lowest form that any start reached, even if its bonds changed. Other isomers weren't searched for, and may lie lower.", "energies": "Differences of single points on those structures, with all electrons and scalar relativity (X2C), in x2c-TZVPPall with diffuse s, p and d functions (on H, x2c-TZVPall with a diffuse s). Each electronic state is the lowest found in ωB97X-D3(BJ), and the other methods start from it. Open shells are unrestricted, and so is a singlet where that was found to lower it. The main method is ωB97M-V, whose VV10 term is added after convergence, and B2GP-PLYP is a double hybrid. Each species has the spin that is lowest in ωB97M-V, unless all three other functionals put another lower. PBE0, and r²SCAN more so, tend to spread a hole or an extra electron too widely, which makes such ions too stable. An anion counts only if it holds its electron, in ωB97M-V and at its own structure, since the energy of one that doesn't depends on the basis.", "CCSD(T)": "On BHandHLYP's determinant of the same state, in x2c-QZVPPall with diffuse s to f functions (on H, x2c-TZVPPall with diffuse s and p). The empty orbitals are cut to the natural ones with fillings over about 10⁻⁴, and MP2 adds the rest. The valence is correlated, with the outer core of groups 1 to 12 and the filled d shell of groups 13 and 14. It isn't extrapolated to a complete basis.", "shared_terms": "Every method's value includes the same spin–orbit shift, from two-component X2C with Boettger's screening, in a split-valence basis, with 30% exact and 70% non-collinear Slater exchange, whose spin part is scaled where a transition metal's spin would otherwise change. In tests that scaling itself lowered a state by up to 0.14 eV (2% of an ionisation energy), and which states had it isn't recorded. The shift can also miss much of a degenerate level's lowering, which matters most in small radicals of heavy metals. Adiabatic values and thresholds are for 0 K, with the same unscaled zero-point energies. Vertical ones have none. An affinity is positive where the anion lies below the neutral.", "neutrals_whose_search_was_refined_in_PBE0-D3(BJ)_in_dft": ["Hf(NMe2)", "C2H5", "HfEt", "NMe2"]}, "checks_against_measurements": ["On 24 measured vertical ionisation energies of transition metals' compounds (d⁰ and d¹⁰ halides and oxides, metallocenes and two carbonyls), ωB97M-V is off by a mean of 0.22 eV (2.3%), which passes the limit of 5% that was set beforehand, as do its trends. It had no case like this one, so this counts as unchecked.", "On 23 measured adiabatic ionisation energies of transition metals' compounds (small oxides, carbonyls, Cp compounds and three monofluorides), ωB97M-V is off by a mean of 0.22 eV (2.9%), which passes the limit of 5% that was set beforehand, as do its trends. It had no case like this one, so this counts as unchecked.", "On 36 measured adiabatic electron affinities of transition metals' compounds (mostly oxides and carbonyls, with only two halides), ωB97M-V is off by a mean of 0.20 eV (9.8%), which passes the limit of 12% that was set beforehand, as do its trends. It had no case like this one, so this counts as unchecked.", "On 14 measured vertical detachment energies (two thirds of them of metal halides' closed-shell anions), ωB97M-V is off by a mean of 0.13 eV (2.7%), but that is too few to judge. It gave no value for 1 more. Its mean signed error is -2.0%, and its largest is 0.22 eV. Its differences between related molecules are 17% off, and 5 of the 5 that are clearly not zero have the right sign. The other methods' mean errors are PBE0-D3(BJ) 11.1% on 14, r²SCAN-D4 15.0% on 14, B2GP-PLYP-D3(BJ) 5.4% on 14, CCSD(T) 1.2% on 14.", "On 16 measured thresholds of dissociative ionisation (of halomethanes, three hydrides and three carbonyls), ωB97M-V is off by a mean of 0.25 eV (2.1%), which passes the limit of 3% that was set beforehand, as do its trends. It had no case like this one, so this counts as unchecked.", "Vertical affinities and the other thresholds have no check of their own."], "check_of_the_search": "120 of these molecules, of up to 25 atoms, were drawn at random and calculated again from other starts, with twice the search. Of 63 main-group ones, 59 kept their ionisation energies and adiabatic affinity within 0.05 eV (about 0.5% of an ionisation energy), and in 1 a value changed by over 0.2 eV or only one search found the ion. Of 57 with a transition metal, 54 kept their ionisation energies and adiabatic affinity within 0.05 eV (about 0.5% of an ionisation energy), and in none a value changed by over 0.2 eV or only one search found the ion.", "check_in_a_second_code": "Psi4 1.11 repeated ωB97M-V's single points for 56 small molecules drawn at random, from its own first guess and with no search for the electronic state. Of 99 adiabatic ionisation energies and affinities, 88 agree within 0.02 eV (about 0.2% of an ionisation energy, or 1% of an affinity), and 9 differ by over 0.1 eV. In 8 of those Psi4's total energies are the higher, as they would be if it stopped in a higher state. The median difference is 0.3 meV. ", "doubts": ["Some of these results are doubtful; see the notes after them."], "ionisation": {"vertical_ionisation_energy": {"eV": {"ωB97M-V": 6.31, "PBE0-D3(BJ)": 6.05, "r²SCAN-D4": 6.06, "B2GP-PLYP-D3(BJ)": 6.16, "CCSD(T)": 6.39}, "agreement": "They agree on its sign, and span 0.34 eV (5% of ωB97M-V's).", "of_which_eV": {"spin–orbit": 0.05}}, "adiabatic_ionisation_energy": {"the_ion_is": "rearranged", "eV": {"ωB97M-V": 5.92, "PBE0-D3(BJ)": 5.67, "r²SCAN-D4": 5.59, "B2GP-PLYP-D3(BJ)": 5.84, "CCSD(T)": 6.05}, "agreement": "They agree on its sign, and span 0.46 eV (8% of ωB97M-V's).", "of_which_eV": {"zero-point": 0.0, "spin–orbit": 0.03}}, "the_ion's_relaxation_from_the_neutral's_structure_in_ωB97M-V_eV": -0.36, "the_orbital_that_is_emptied_in_ωB97M-V": {"percent_on": {"Hf 6s": 54, "Hf 5d": 36, "beyond the free atoms' filled and partly filled shells": 5}, "rms_radius_Å": 1.9, "without_that_electron_it_is_a": "doublet"}, "notes": ["HfEt(NMe2)⁺ has 1 new Hf–C contact at a bonding distance (2.55 Å) and 1 new Hf–H contact at a bonding distance (2.27 Å).", "A spectrum is unlikely to show the adiabatic value, since that form is so unlike the neutral, and a barrier may lie between them."]}, "attachment": {"anion's_vertical_detachment_energy": {"eV": {"ωB97M-V": 0.17, "PBE0-D3(BJ)": 0.29, "r²SCAN-D4": 0.35, "B2GP-PLYP-D3(BJ)": 0.17, "CCSD(T)": 0.19}, "agreement": "They agree on its sign, and span 0.18 eV (106% of ωB97M-V's).", "of_which_eV": {"spin–orbit": 0.04}}, "the_extra_electron's_orbital_in_the_relaxed_anion_in_ωB97M-V": {"percent_on": {"Hf 5d": 89, "beyond the free atoms' filled and partly filled shells": 9}, "rms_radius_Å": 1.8, "without_that_electron_it_is_a": "singlet"}, "notes": ["At the neutral's structure, HfEt(NMe2)⁻ isn't bound in these calculations, so no vertical affinity is given."]}, "breaking": {"a_threshold_is": "The least energy that an electron has to bring, for two parts at rest in their lowest forms. An ion can appear later than that, since no barrier or rate of breaking is calculated, and attachment happens only at the molecule's resonances, which aren't calculated either. A negative threshold means that the step gives out energy. To break a bond into neutrals or an ion pair, an electron usually has to excite the molecule first, which can take several eV more than the energy given. Only the breaks that are listed were calculated, and another, such as one within a ligand or the loss of H2 or HX, may need less.", "breaks": [{"parts": [{"species": "Hf(NMe2)", "name": "(dimethylamido)hafnium", "spins": {"Hf(NMe2)": "doublet", "Hf(NMe2)⁺": "singlet"}, "in_ωB97M-V_eV": {"adiabatic ionisation energy": 5.9}, "notes": ["The lowest form found of Hf(NMe2)⁻ doesn't hold its electron in ωB97M-V."]}, {"species": "C2H5", "name": "ethyl radical", "spins": {"C2H5": "doublet", "C2H5⁺": "singlet", "C2H5⁻": "singlet"}, "in_ωB97M-V_eV": {"adiabatic ionisation energy": 7.99, "adiabatic electron affinity": -0.24}}], "thresholds": [{"bond dissociation energy at 0 K": "HfEt(NMe2) → Hf(NMe2) + C2H5", "eV": {"ωB97M-V": 2.77, "PBE0-D3(BJ)": 2.72, "r²SCAN-D4": 2.69, "B2GP-PLYP-D3(BJ)": 2.81, "CCSD(T)": 2.85}, "agreement": "They agree on its sign, and span 0.16 eV (6% of ωB97M-V's).", "of_which_eV": {"zero-point": -0.11, "spin–orbit": -0.1}}, {"dissociative ionisation": "e⁻ + HfEt(NMe2) → Hf(NMe2)⁺ + C2H5 + 2 e⁻", "eV": {"ωB97M-V": 8.67, "PBE0-D3(BJ)": 8.62, "r²SCAN-D4": 8.57, "B2GP-PLYP-D3(BJ)": 8.62, "CCSD(T)": 8.78}, "agreement": "They agree on its sign, and span 0.21 eV (2% of ωB97M-V's).", "of_which_eV": {"zero-point": -0.1, "spin–orbit": 0.01}, "dissociation_energy_of_HfEt(NMe2)⁺_into_these_in_ωB97M-V_eV": 2.75}, {"dissociative ionisation": "e⁻ + HfEt(NMe2) → Hf(NMe2) + C2H5⁺ + 2 e⁻", "eV": {"ωB97M-V": 10.77, "PBE0-D3(BJ)": 10.88, "r²SCAN-D4": 10.97, "B2GP-PLYP-D3(BJ)": 10.9, "CCSD(T)": 10.94}, "agreement": "They agree on its sign, and span 0.20 eV (2% of ωB97M-V's).", "of_which_eV": {"zero-point": -0.08, "spin–orbit": -0.1}, "dissociation_energy_of_HfEt(NMe2)⁺_into_these_in_ωB97M-V_eV": 4.85}, {"dissociative attachment": "e⁻ + HfEt(NMe2) → Hf(NMe2) + C2H5⁻", "eV": {"ωB97M-V": 3.01, "PBE0-D3(BJ)": 3.11, "r²SCAN-D4": 3.13, "B2GP-PLYP-D3(BJ)": 3.15, "CCSD(T)": 3.08}, "agreement": "They agree on its sign, and span 0.14 eV (5% of ωB97M-V's).", "of_which_eV": {"zero-point": -0.15, "spin–orbit": -0.1}, "dissociation_energy_of_HfEt(NMe2)⁻_into_these_in_ωB97M-V_eV": 3.13}, {"ion pair": "e⁻ + HfEt(NMe2) → Hf(NMe2)⁺ + C2H5⁻ + e⁻", "eV": {"ωB97M-V": 8.91, "PBE0-D3(BJ)": 9.01, "r²SCAN-D4": 9.01, "B2GP-PLYP-D3(BJ)": 8.96, "CCSD(T)": 9.0}, "agreement": "They agree on its sign, and span 0.10 eV (1% of ωB97M-V's).", "of_which_eV": {"zero-point": -0.14, "spin–orbit": 0.01}}]}, {"parts": [{"species": "HfEt", "name": "ethylhafnium", "spins": {"HfEt": "doublet", "HfEt⁺": "singlet", "HfEt⁻": "triplet"}, "in_ωB97M-V_eV": {"adiabatic ionisation energy, to HfEt⁺ (rearranged)": 6.26, "adiabatic electron affinity": -0.04}, "notes": ["HfEt⁺ has 1 new Hf–C contact at a bonding distance (2.59 Å) and 1 new Hf–H contact at a bonding distance (2.33 Å)."]}, {"species": "NMe2", "name": "dimethylaminyl radical", "spins": {"NMe2": "doublet", "NMe2⁺": "singlet", "NMe2⁻": "singlet"}, "in_ωB97M-V_eV": {"adiabatic ionisation energy, to NMe2⁺ (rearranged)": 5.76, "adiabatic electron affinity": 0.47}, "notes": ["NMe2⁺ has 1 stretched or broken C–H bond (1.97 Å) and 1 new N–H contact at a bonding distance (1.02 Å).", "In the search's def2-SVP, the lowest form with the neutral's bonds is a triplet 3.2 eV higher, which may not be a minimum."]}], "thresholds": [{"bond dissociation energy at 0 K": "HfEt(NMe2) → HfEt + NMe2", "eV": {"ωB97M-V": 3.93, "PBE0-D3(BJ)": 3.9, "r²SCAN-D4": 3.92, "B2GP-PLYP-D3(BJ)": 4.12, "CCSD(T)": 4.13}, "agreement": "They agree on its sign, and span 0.23 eV (6% of ωB97M-V's).", "of_which_eV": {"zero-point": -0.14, "spin–orbit": -0.11}}, {"dissociative ionisation": "e⁻ + HfEt(NMe2) → HfEt⁺ (rearranged) + NMe2 + 2 e⁻", "eV": {"ωB97M-V": 10.2, "PBE0-D3(BJ)": 10.09, "r²SCAN-D4": 10.04, "B2GP-PLYP-D3(BJ)": 10.38, "CCSD(T)": 10.51}, "agreement": "They agree on its sign, and span 0.47 eV (5% of ωB97M-V's).", "of_which_eV": {"zero-point": -0.13, "spin–orbit": 0.05}, "dissociation_energy_of_HfEt(NMe2)⁺_into_these_in_ωB97M-V_eV": 4.28}, {"dissociative ionisation": "e⁻ + HfEt(NMe2) → HfEt + NMe2⁺ (rearranged) + 2 e⁻", "eV": {"ωB97M-V": 9.69, "PBE0-D3(BJ)": 9.79, "r²SCAN-D4": 9.91, "B2GP-PLYP-D3(BJ)": 9.85, "CCSD(T)": 9.86}, "agreement": "They agree on its sign, and span 0.22 eV (2% of ωB97M-V's).", "of_which_eV": {"zero-point": 0.0, "spin–orbit": -0.11}, "dissociation_energy_of_HfEt(NMe2)⁺_into_these_in_ωB97M-V_eV": 3.77}, {"dissociative attachment": "e⁻ + HfEt(NMe2) → HfEt⁻ + NMe2", "eV": {"ωB97M-V": 3.97, "PBE0-D3(BJ)": 3.71, "r²SCAN-D4": 3.61, "B2GP-PLYP-D3(BJ)": 4.12, "CCSD(T)": 4.02}, "agreement": "They agree on its sign, and span 0.51 eV (13% of ωB97M-V's).", "of_which_eV": {"zero-point": -0.17, "spin–orbit": -0.05}, "dissociation_energy_of_HfEt(NMe2)⁻_into_these_in_ωB97M-V_eV": 4.08}, {"dissociative attachment": "e⁻ + HfEt(NMe2) → HfEt + NMe2⁻", "eV": {"ωB97M-V": 3.47, "PBE0-D3(BJ)": 3.5, "r²SCAN-D4": 3.52, "B2GP-PLYP-D3(BJ)": 3.66, "CCSD(T)": 3.62}, "agreement": "They agree on its sign, and span 0.19 eV (5% of ωB97M-V's).", "of_which_eV": {"zero-point": -0.22, "spin–orbit": -0.11}, "dissociation_energy_of_HfEt(NMe2)⁻_into_these_in_ωB97M-V_eV": 3.58}, {"ion pair": "e⁻ + HfEt(NMe2) → HfEt⁻ + NMe2⁺ (rearranged) + e⁻", "eV": {"ωB97M-V": 9.73, "PBE0-D3(BJ)": 9.6, "r²SCAN-D4": 9.6, "B2GP-PLYP-D3(BJ)": 9.85, "CCSD(T)": 9.75}, "agreement": "They agree on its sign, and span 0.25 eV (3% of ωB97M-V's).", "of_which_eV": {"zero-point": -0.02, "spin–orbit": -0.05}}]}], "notes": ["In ωB97M-V the lowest dissociative ionisation here is e⁻ + HfEt(NMe2) → Hf(NMe2)⁺ + C2H5 + 2 e⁻, at 8.67 eV. It's the lowest in the other methods too.", "In ωB97M-V the lowest dissociative attachment here is e⁻ + HfEt(NMe2) → Hf(NMe2) + C2H5⁻, at 3.01 eV. It's the lowest in the other methods too."]}, "structures": [{"species": "HfEt(NMe2)", "spin": "singlet", "spins_relaxed": ["singlet", "triplet"], "starts_relaxed": {"by the learned potential": 66, "by DFT": 5}, "in_ωB97X-D3(BJ)": {"parts": [{"part": "Hf", "count": 1, "Hirshfeld_charge_e": 0.34}, {"part": "Et", "count": 1, "distances_Å": {"Hf–C": 2.182}, "Hirshfeld_charge_e": -0.2}, {"part": "NMe2", "count": 1, "distances_Å": {"Hf–N": 2.006}, "Hirshfeld_charge_e": -0.13}], "angles_degrees": {"C–Hf–N": [126]}, "zero_point_energy_eV": 3.954, "atoms_Å": "Hf 0.000 0.000 0.000; C 3.282 -0.158 0.484; C 2.005 0.690 0.514; H 4.183 0.405 0.785; H 3.201 -1.024 1.162; H 3.473 -0.556 -0.526; H 2.112 1.582 -0.151; H 1.840 1.114 1.535; C -1.890 -2.153 -0.906; N -0.497 -1.851 -0.595; C 0.380 -2.996 -0.770; H -2.010 -2.476 -1.957; H -2.289 -2.950 -0.251; H -2.526 -1.260 -0.763; H 0.364 -3.363 -1.814; H 0.088 -3.835 -0.110; H 1.420 -2.723 -0.526"}}, {"species": "HfEt(NMe2)⁺", "spin": "doublet", "⟨S²⟩_in_ωB97M-V": 0.75, "starts_relaxed": {"by the learned potential": 24, "by DFT": 3}, "in_ωB97X-D3(BJ)": {"parts": [{"part": "Hf", "count": 1, "Hirshfeld_charge_e": 0.83, "Hirshfeld_spin": 0.89}, {"part": "Et", "count": 1, "distances_Å": {"Hf–C": 2.134}, "Hirshfeld_charge_e": 0.07, "Hirshfeld_spin": 0.06}, {"part": "NMe2", "count": 1, "distances_Å": {"Hf–N": 1.938}, "Hirshfeld_charge_e": 0.1, "Hirshfeld_spin": 0.05}], "angles_degrees": {"C–Hf–N": [106]}, "zero_point_energy_eV": 3.95, "atoms_Å": "Hf 0.000 0.000 0.000; C -1.179 -0.168 2.252; C 0.287 0.268 2.098; H -1.886 0.679 2.240; H -1.528 -0.875 1.433; H -1.383 -0.774 3.146; H 0.994 -0.440 2.557; H 0.480 1.277 2.490; C 1.748 0.063 -2.024; N 1.702 -0.589 -0.714; C 2.875 -1.371 -0.359; H 0.827 0.682 -2.191; H 1.786 -0.665 -2.851; H 2.591 0.768 -2.108; H 2.741 -1.806 0.640; H 3.776 -0.736 -0.348; H 3.030 -2.189 -1.082"}}, {"species": "HfEt(NMe2)⁻", "spin": "doublet", "⟨S²⟩_in_ωB97M-V": 0.76, "spins_relaxed": ["doublet", "quartet"], "starts_relaxed": {"by the learned potential": 48, "by DFT": 6}, "in_ωB97X-D3(BJ)": {"parts": [{"part": "Hf", "count": 1, "Hirshfeld_charge_e": -0.2, "Hirshfeld_spin": 0.96}, {"part": "Et", "count": 1, "distances_Å": {"Hf–C": 2.237}, "Hirshfeld_charge_e": -0.42, "Hirshfeld_spin": 0.02}, {"part": "NMe2", "count": 1, "distances_Å": {"Hf–N": 2.068}, "Hirshfeld_charge_e": -0.38, "Hirshfeld_spin": 0.02}], "angles_degrees": {"C–Hf–N": [130]}, "zero_point_energy_eV": 3.878, "atoms_Å": "Hf 0.000 0.000 0.000; C 3.342 -0.018 0.476; C 2.025 0.755 0.578; H 4.232 0.546 0.823; H 3.305 -0.948 1.073; H 3.546 -0.323 -0.566; H 2.073 1.710 -0.001; H 1.829 1.067 1.634; C -1.970 -2.124 -0.942; N -0.591 -1.893 -0.585; C 0.232 -3.065 -0.708; H -2.090 -2.451 -1.998; H -2.450 -2.896 -0.301; H -2.554 -1.192 -0.824; H 0.250 -3.468 -1.745; H -0.106 -3.894 -0.045; H 1.275 -2.828 -0.429"}}], "notes_on_the_results": {"doubts": ["In the reference determinant of CCSD(T), Hf(NMe2)⁺ is a mixture of spins (⟨S²⟩ is 0.42, against 0.00 for a pure singlet), which makes CCSD(T) less sure.", "In ωB97M-V, HfEt⁺ is a mixture of spins (⟨S²⟩ is 0.35, against 0.00 for a pure singlet), and no energy is corrected for that.", "HfEt(NMe2)⁻ holds its electron so weakly that more diffuse functions might bind it markedly more."]}, "run_times": ["search over shapes, conformers and spins, with the learned potential OrbMol-v2 (17 atoms): 82 s on 4 vCPUs (AMD EPYC).", "ωB97X-D3(BJ) relaxations of a neutral species, with its vibrations, and its single points in four functionals and with spin–orbit coupling, and its ions at that structure, its Hartree–Fock orbitals and its dipole in small fields, in PySCF (17 atoms): 1,941 s on 8 vCPUs (AMD EPYC).", "CCSD(T) in a quadruple-zeta basis, in PySCF, 5 runs (17 atoms): 576 to 5,116 s each on 16 vCPUs (AMD EPYC).", "search over the ions' shapes, conformers and spins, with the learned potential OrbMol-v2, 5 runs (7 to 17 atoms): 26 to 93 s each on 4 vCPUs (AMD EPYC).", "ωB97X-D3(BJ) relaxations of a cation, with its vibrations, and its single points in four functionals and with spin–orbit coupling, in PySCF (17 atoms): 1,093 s on 8 vCPUs (AMD EPYC).", "ωB97X-D3(BJ) relaxations of an anion, with its vibrations, and its single points in four functionals and with spin–orbit coupling, in PySCF (17 atoms): 1,561 s on 8 vCPUs (AMD EPYC).", "ωB97X-D3(BJ) relaxations of a neutral species, with its vibrations, and its single points in four functionals and with spin–orbit coupling, and its ions at that structure, its Hartree–Fock orbitals and its dipole in small fields, in PySCF, 4 runs (7 to 10 atoms): 108 to 1,616 s each on 4 vCPUs (AMD EPYC).", "CCSD(T) in a quadruple-zeta basis, in PySCF, 6 runs (8 to 10 atoms): 169 to 1,065 s each on 8 vCPUs (AMD EPYC, Intel Xeon).", "ωB97X-D3(BJ) relaxations of a cation, with its vibrations, and its single points in four functionals and with spin–orbit coupling, in PySCF, 4 runs (7 to 10 atoms): 83 to 953 s each on 4 vCPUs (AMD EPYC, Intel Xeon).", "ωB97X-D3(BJ) relaxations of an anion, in PySCF (10 atoms): 1,849 s on 4 vCPUs (AMD EPYC).", "CCSD(T) in a quadruple-zeta basis, in PySCF, 6 runs (7 to 9 atoms): 15 to 250 s each on 4 vCPUs (AMD EPYC, Intel Xeon).", "ωB97X-D3(BJ) relaxations of an anion, with its vibrations, and its single points in four functionals and with spin–orbit coupling, in PySCF, 3 runs (7 to 9 atoms): 101 to 1,404 s each on 4 vCPUs (AMD EPYC, Intel Xeon).", "a repeat of a neutral's Hartree–Fock orbitals, in PySCF (17 atoms): 17 s on 16 vCPUs (AMD EPYC)."]}